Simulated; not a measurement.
{"formula": "SrAg2SnSe3S", "space_group": "P1", "property": "effective masses", "method": {"name": "r²SCAN+rVV10 without spin–orbit coupling or phonons, as the bare bands' conductivity masses, averaged over each edge's carriers at 300 K", "program": "The DFT code and BoltzTraP2 26.3.1"}, "notes": ["A carrier's mass is the harmonic mean over directions.", "The distance to the next band is the least at one k-point, among the states within 0.1 eV of the edge.", "Coordinates of k are in the reciprocal axes of the conventional cell.", "The remaining notes are on the crystal's structure and ground state.", "r²SCAN+rVV10 puts Cu's and Ag's filled d levels too high, so such a compound's gap is typically 0.6 to 1.1 eV too narrow, and can close."], "caution": "Some of these results are doubtful; see the notes after them.", "values": {"electron_mass_mₑ": 0.27, "electron_masses_by_direction_mₑ": {"at 2° from [110]": 0.19, "at 2° from [101]": 0.3, "at 2° from [011]": 0.44}, "electron_density_of_states_mass_mₑ": 0.28, "effective_density_of_conduction_states_at_300_K_per_cm3": 3.7e+18, "conduction_bottom_at": "Γ", "distance_to_the_next_conduction_band_eV": 1.35, "hole_mass_mₑ": 0.37, "hole_masses_by_direction_mₑ": {"at 20° from [101]": 0.27, "at 20° from [110]": 0.31, "at 3° from [011]": 0.92}, "hole_density_of_states_mass_mₑ": 0.41, "effective_density_of_valence_states_at_300_K_per_cm3": 6.6e+18, "valence_top_at": "zone-boundary point k = (−0.5, 0.5, 0.5)", "distance_to_the_next_valence_band_eV": 1.84}, "structure": {"cell": {"a": 6.435, "b": 6.463, "c": 6.484, "alpha": 104.26, "beta": 111.33, "gamma": 113.18}, "sites": [["Ag", "1a", 0, 0, 0], ["Ag", "1a", 0.0037, 0.6145, 0.647], ["Sr", "1a", 0.5048, 0.8215, 0.3325], ["Sn", "1a", 0.4916, 0.3194, 0.8288], ["Se", "1a", 0.4995, 0.9376, 0.854], ["Se", "1a", 0.5004, 0.3449, 0.4483], ["Se", "1a", 0.9067, 0.7069, 0.2103], ["S", "1a", 0.1046, 0.2967, 0.8168]], "relaxed_in": "r²SCAN+rVV10", "starting_structure": "a calculated one from the Open Quantum Materials Database"}, "ground_state": {"method": "r²SCAN+rVV10", "program": "dft", "energy_above_hull_meV_per_atom": 19, "magnetic_order": "none"}, "notes_on_the_results": {"notes": ["The gap of these bands, 0.25 eV, is well under HSE06's with spin–orbit coupling, 0.72, so a light band's mass is probably too light."], "on_the_method": {"known_error": "These bands' gap is far from HSE06's, which our tests don't cover, and a light band's mass can then be off by a factor of two or more."}}, "run_times": {"this_property": ["r²SCAN+rVV10 single point with band energies, 5 runs (8 atoms, 5×5×5 k-mesh): from 18 s (bands at 266 k-points) to 27 s (bands at 256 k-points) on 16 vCPUs (AMD EPYC), summing to 1.8 min.", "BoltzTraP2, band interpolation and Boltzmann transport (8 atoms, 2 bands, 630 irreducible k-points): 8 s on 4 vCPUs (Intel Xeon).", "Together these used 29 vCPU-minutes."]}}